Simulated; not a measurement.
{"formula": "Bi3SnO7", "space_group": "C222_1", "property": "band gap and magnetic moments under pressure", "method": {"name": "r²SCAN, from cells of slightly less and more volume with the shape and atoms relaxed, at 0 K", "program": "dft", "known_error": "In our tests of r²SCAN on nine mostly stiff crystals without moments, the gap's dE/d ln V was on average 1.0 eV from the measured one and its dE/dP 7 meV per GPa, though a soft crystal's error per GPa can be many times that, and those tests say nothing of a magnet's slopes."}, "notes": ["The slopes leave out spin–orbit coupling, which can change them.", "The remaining notes are on the crystal's structure and ground state.", "r²SCAN can choose the wrong magnetic order, or give one to a crystal that really has none."], "caution": "Some of these results are doubtful; see the notes after them.", "values": {"gap_slope_with_pressure_meV_per_GPa": 1.5, "gap_slope_with_log_volume_eV": -0.19, "least_direct_gap_slope_with_log_volume_eV": -0.3, "log_moment_slope_with_log_volume": 0.64, "hydrostatic_bulk_modulus_GPa": 126}, "structure": {"cell": {"a": 7.804, "b": 10.764, "c": 7.667}, "sites": [["Bi", "4a", 0.0431, 0, 0], ["Bi", "8c", 0.2349, 0.2626, 0.7617], ["Sn", "4a", 0.5036, 0, 0], ["O", "4b", 0, 0.1378, 0.25], ["O", "4b", 0, 0.5693, 0.25], ["O", "4b", 0, 0.8548, 0.25], ["O", "8c", 0.1804, 0.3633, 0.0435], ["O", "8c", 0.2105, 0.3835, 0.4583]], "relaxed_in": "r²SCAN", "starting_structure": "a calculated one from the Alexandria database"}, "ground_state": {"method": "r²SCAN", "program": "dft", "energy_above_hull_meV_per_atom": 67, "band_gap_eV": 0.25, "band_gap_with_spin_orbit_eV": 0.24, "magnetic_order": "antiferromagnetic"}, "notes_on_the_results": {"notes": ["With 1% less and more volume (steps of 0.01 in ln V), and the shape and atoms relaxed, in the same magnetic order, the pressure changes by +1.29 and −1.22 GPa, which is a bulk modulus of 126 GPa. Each 1% of volume changes a by 0.39%, b by 0.37% and c by 0.25%.", "The r²SCAN gap changes by +2 meV when squeezed and by −2 meV when stretched, so dE/d ln V is −0.19 eV and dE/dP is 1.5 meV per GPa.", "The least direct gap changes by +3 meV when squeezed and by −3 meV when stretched, so its dE/d ln V is −0.30 eV and its dE/dP is 2.4 meV per GPa.", "The integral of the spin density's size, which is 0.09 μB per atom, changes by −0.64% when squeezed and by +0.64% when stretched, so d ln m/d ln V is 0.64.", "Its elastic constants didn't settle whether the structure is mechanically stable, and these results are for it with its symmetry kept.", "A slope of under 1 eV in the volume is within the method's error, so even its sign is unsure.", "The remaining notes are on the crystal's structure and ground state.", "The ground state's band edges weren't searched for again with spin–orbit coupling, so its gap with that may be too wide.", "In r²SCAN, a gap as narrow as this crystal's is often half the real one, or less.", "By the formula's charges, its Bi has a partly filled s shell, so in the real crystal those ions may split into two valences, and have no moments. In our tests the lowest forms of BaBiO₃, SrBiO₃ and BiO₂ had two Bi sites and no moments."]}, "run_times": {"this_property": ["r²SCAN relaxation in a fixed cell, 6 runs (44 atoms, 72 k-points, spin-polarised): from 66 s (1 step) to 2.9 min (6 steps) on 16 vCPUs (AMD EPYC), summing to 13 min.", "r²SCAN single point with band energies, 3 runs (44 atoms, 72 k-points, bands at 74 k-points, spin-polarised): 2.2 to 2.8 min each on 16 vCPUs (AMD EPYC), summing to 7.4 min.", "Together these used 5.4 vCPU-hours."]}}